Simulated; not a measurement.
{"material": "amorphous CaHfO₃ on Si", "family": "amorphous insulators on silicon, germanium and other cubic channels", "design": {"channel": "Si", "host": "Hf", "guest": "Ca", "share": 0.5, "nitrogen": 0}, "what": "one periodic stack of amorphous CaHfO₃ and Si(001), with two interfaces", "formula": "Ca23Hf23O85Si88", "method": "A stack is periodic, with two abrupt interfaces on Si(001), and has no native oxide, interlayer, hydrogen or fixed charge. The insulator has just enough extra anions to take the electrons of the faces' cut bonds. The insulator was melted and quenched between the faces by the learned potential PET-MAD, with every mass set to 25 u, under restraints that keep the channel whole, its back bonds free of anions, the anions apart and the film unpolarised. Then r²SCAN relaxed it for up to about eight steps at one k-point, with the channel's inner planes held, and lined up the two sides by the potentials at their atoms. The insulator's edges are medians over 6 cells of the glass alone, which PET-MAD quenched and r²SCAN relaxed. They are from PBE0 with 1/ε∞ of exact exchange, in one snapshot of PET-MAD's zero-point and 300 K vibrations. The channel's edges are HSE06's at r²SCAN's lattice, with the valence edge raised as spin–orbit coupling raises r²SCAN's. The code is our DFT code, but for the channel's lattice and spin–orbit shift and the glass's ε∞, which are VASP's.", "check_against_measurements": {"summary": "This method failed its check, against internal photoemission from one group on 12 channels and photoemission from seven groups on silicon. Between channels, a change in the insulator's conduction edge over the channel's valence edge was 0.68 eV off (root mean square), where 0.5 was allowed and predicting no change gives 0.70. A change of insulator was 0.69 eV off for electrons, against 0.64, and 0.87 for holes, against 0.92. Without silica, both were about twice as far off as predicting no change. Against internal photoemission, the conduction edges of insulators other than silica lay 0.5 eV too low on silicon, on average, and 0.5 eV too high on germanium. Barriers for holes were 0.7 eV too high on average, and Al₂O₃'s and HfO₂'s on silicon 0.9 to 2.3 eV too high. Nine of the alloy channels weren't compared, SiGe among them. The channel's gap, which the barrier for electrons subtracts, is unchecked, as are the density, the permittivity and the bonds.", "properties": {}}, "caveats": ["The potential feels no long-range field, and it sets where the ions near the interface end up, and so the interface's dipole. Melting eight pairs again in r²SCAN moved their mean barriers by up to 0.7 eV, and the standard errors leave that out.", "A stack has a gap if r²SCAN gives it over 0.3 eV at its one k-point. The others are averaged in, and the mean is unsound if they are the majority.", "By our own rule, a cell is partly crystallised if its cations' strongest Bragg peak is over half a perfect crystal's. Glassy ones have 0.15 to 0.4 of it, and some lie between.", "The hybrid's gaps of these glasses can miss those of real films by about 2 eV either way. Silica's is 9.9 eV against a measured 8.9 (Afanas'ev and Stesmans, 2000)."], "against_photoemission": "This very pair wasn't compared. In the check's Al₂Hf₂O₇ on Si, the insulator's conduction edge over the channel's valence edge is 0.76 eV below one group's measured value, and the barrier for holes is 1.77 eV above one group's measured value. In the check's HfO₂ on Si, the insulator's conduction edge over the channel's valence edge is 0.65 eV below the median of 3 series of measurements (whose values span 0.1 eV), and the barrier for holes is 1.12 eV above the median of 6 series of measurements (whose values span 0.6 eV). In the check's Hf₀.₇Si₀.₃O₂ on Si, the insulator's conduction edge over the channel's valence edge is 0.37 eV below the median of 2 series of measurements (whose values span 0.5 eV), and the barrier for holes is 1.20 eV above the median of 2 series of measurements (whose values span 0.6 eV). In the check's Hf₀.₉Si₀.₁O₂ on Si, the insulator's conduction edge over the channel's valence edge is 0.25 eV below one group's measured value, and the barrier for holes is 0.63 eV above one group's measured value. This design may miss by another amount.", "this_stack": {"electron_barrier_ev": 2.384, "hole_barrier_ev": 2.441, "r2scan_gap_at_one_k_point_ev": 1.202}, "mean_of_all_stacks": {"electron_barrier_ev": 1.688, "hole_barrier_ev": 3.138, "percent_with_a_gap": 100.0}, "partly_crystallised": false, "strongest_bragg_peak_of_the_cations": 0.297, "mean_atom_of_the_channel_faces": {"bonds_to_insulator_anions": 2.0, "bonds_to_insulator_cations": 0.0, "bonds_along_the_face": 0.0, "share_with_under_four_bonds": 0.0}, "largest_force_left_ev_angstrom": 0.277, "quench_ps": 14.4, "structure_from_learned_potential": {"lattice_angstrom": [[10.88, 0.0, 0.0], [0.0, 10.88, 0.0], [0.0, 0.0, 30.608]], "sites_fractional": [["Si", 0.0129, 0.0221, 0.4472], ["Si", 0.2195, 0.2378, 0.4479], ["Si", 0.9658, 0.4837, 0.4454], ["Si", 0.2631, 0.7672, 0.4509], ["Si", 0.4762, 0.9742, 0.4529], ["Si", 0.7698, 0.2694, 0.4372], ["Si", 0.5286, 0.5186, 0.4453], ["Si", 0.7255, 0.7425, 0.4434], ["Si", 0.1171, 0.3788, 0.4022], ["Si", 0.3728, 0.1264, 0.4071], ["Si", 0.1242, 0.8755, 0.4035], ["Si", 0.3719, 0.6241, 0.4052], ["Si", 0.6247, 0.3788, 0.3973], ["Si", 0.8789, 0.123, 0.3982], ["Si", 0.6151, 0.8814, 0.4012], ["Si", 0.8698, 0.6302, 0.3997], ["Si", 0.0017, 0.2518, 0.3548], ["Si", 0.2516, 0.0019, 0.3582], ["Si", 0.0013, 0.752, 0.3567], ["Si", 0.249, 0.5006, 0.3581], ["Si", 0.4955, 0.2466, 0.3576], ["Si", 0.7474, 0.999, 0.3562], ["Si", 0.496, 0.748, 0.357], ["Si", 0.7504, 0.5032, 0.354], ["Si", 0.125, 0.125, 0.311], ["Si", 0.375, 0.375, 0.311], ["Si", 0.125, 0.625, 0.311], ["Si", 0.375, 0.875, 0.311], ["Si", 0.625, 0.125, 0.311], ["Si", 0.875, 0.375, 0.311], ["Si", 0.625, 0.625, 0.311], ["Si", 0.875, 0.875, 0.311], ["Si", 0.0, 0.0, 0.2666], ["Si", 0.25, 0.25, 0.2666], ["Si", 0.0, 0.5, 0.2666], ["Si", 0.25, 0.75, 0.2666], ["Si", 0.5, 0.0, 0.2666], ["Si", 0.75, 0.25, 0.2666], ["Si", 0.5, 0.5, 0.2666], ["Si", 0.75, 0.75, 0.2666], ["Si", 0.125, 0.375, 0.2222], ["Si", 0.375, 0.125, 0.2222], ["Si", 0.125, 0.875, 0.2222], ["Si", 0.375, 0.625, 0.2222], ["Si", 0.625, 0.375, 0.2222], ["Si", 0.875, 0.125, 0.2222], ["Si", 0.625, 0.875, 0.2222], ["Si", 0.875, 0.625, 0.2222], ["Si", 0.0, 0.25, 0.1777], ["Si", 0.25, 0.0, 0.1777], ["Si", 0.0, 0.75, 0.1777], ["Si", 0.25, 0.5, 0.1777], ["Si", 0.5, 0.25, 0.1777], ["Si", 0.75, 0.0, 0.1777], ["Si", 0.5, 0.75, 0.1777], ["Si", 0.75, 0.5, 0.1777], ["Si", 0.125, 0.125, 0.1333], ["Si", 0.375, 0.375, 0.1333], ["Si", 0.125, 0.625, 0.1333], ["Si", 0.375, 0.875, 0.1333], ["Si", 0.625, 0.125, 0.1333], ["Si", 0.875, 0.375, 0.1333], ["Si", 0.625, 0.625, 0.1333], ["Si", 0.875, 0.875, 0.1333], ["Si", 0.0121, 0.9919, 0.0875], ["Si", 0.2528, 0.2468, 0.0894], ["Si", 0.0025, 0.4981, 0.0881], ["Si", 0.2516, 0.7501, 0.0868], ["Si", 0.5035, 0.9974, 0.0873], ["Si", 0.7559, 0.2463, 0.0885], ["Si", 0.5039, 0.4954, 0.0898], ["Si", 0.7497, 0.7537, 0.0887], ["Si", 0.1309, 0.3717, 0.0443], ["Si", 0.3774, 0.123, 0.0441], ["Si", 0.1419, 0.8748, 0.0365], ["Si", 0.3811, 0.6215, 0.046], ["Si", 0.6286, 0.3693, 0.0448], ["Si", 0.8879, 0.122, 0.0459], ["Si", 0.6328, 0.8802, 0.0406], ["Si", 0.8824, 0.6331, 0.0455], ["Si", 0.0316, 0.2211, 0.9997], ["Si", 0.2539, 0.0276, 0.9897], ["Si", 0.9906, 0.7674, 0.9954], ["Si", 0.2814, 0.4753, 0.0019], ["Si", 0.4841, 0.2617, 0.0005], ["Si", 0.7864, 0.9886, 0.9983], ["Si", 0.519, 0.7307, 0.002], ["Si", 0.7331, 0.5237, 0.007], ["O", 0.326, 0.13, 0.5837], ["O", 0.6902, 0.1797, 0.569], ["Ca", 0.9642, 0.6898, 0.6641], ["Hf", 0.7706, 0.1386, 0.8282], ["O", 0.2128, 0.3041, 0.7561], ["O", 0.0211, 0.9002, 0.6509], ["Ca", 0.1637, 0.1315, 0.5395], ["O", 0.5929, 0.5348, 0.7924], ["O", 0.6274, 0.6253, 0.9859], ["O", 0.5255, 0.2035, 0.9542], ["O", 0.559, 0.7031, 0.8715], ["O", 0.5933, 0.3246, 0.6309], ["Ca", 0.4505, 0.6774, 0.635], ["Hf", 0.2155, 0.49, 0.6396], ["O", 0.8048, 0.8322, 0.7767], ["O", 0.3223, 0.8582, 0.8362], ["O", 0.1294, 0.0357, 0.7735], ["O", 0.6392, 0.7115, 0.6049], ["Hf", 0.2073, 0.7134, 0.5675], ["O", 0.8715, 0.2245, 0.8761], ["Hf", 0.3365, 0.4563, 0.8966], ["Hf", 0.1629, 0.9645, 0.8309], ["O", 0.2823, 0.6361, 0.7529], ["O", 0.3092, 0.64, 0.8792], ["Hf", 0.4237, 0.1365, 0.8978], ["O", 0.58, 0.2309, 0.8699], ["Ca", 0.7379, 0.2592, 0.9315], ["O", 0.3912, 0.7251, 0.5633], ["O", 0.1114, 0.3384, 0.638], ["O", 0.8084, 0.9409, 0.589], ["Hf", 0.6936, 0.4519, 0.7441], ["O", 0.0859, 0.0529, 0.8815], ["Ca", 0.906, 0.9279, 0.9094], ["Hf", 0.7232, 0.7976, 0.838], ["O", 0.9541, 0.9739, 0.4929], ["O", 0.1211, 0.1226, 0.4616], ["O", 0.0256, 0.7785, 0.7291], ["O", 0.79, 0.7892, 0.6781], ["O", 0.7645, 0.7862, 0.4925], ["Hf", 0.6501, 0.3245, 0.5313], ["O", 0.7853, 0.4805, 0.9592], ["O", 0.5027, 0.9647, 0.88], ["Hf", 1.0, 0.9192, 0.5902], ["O", 0.5633, 0.8148, 0.7974], ["O", 0.7284, 0.3312, 0.7994], ["O", 0.9071, 0.4989, 0.6351], ["O", 0.614, 0.091, 0.7965], ["Ca", 0.9607, 0.5118, 0.5634], ["Hf", 0.4188, 0.8004, 0.8935], ["O", 0.8467, 0.66, 0.8356], ["O", 0.9814, 0.2789, 0.9541], ["O", 0.5872, 0.5322, 0.6931], ["O", 0.0646, 0.4393, 0.8874], ["O", 0.867, 0.3724, 0.4564], ["O", 0.4836, 0.289, 0.5483], ["O", 0.3863, 0.3726, 0.9902], ["O", 0.088, 0.5323, 0.6924], ["O", 0.6236, 0.6347, 0.4552], ["Ca", 0.9072, 0.9486, 0.7167], ["O", 0.3925, 0.4708, 0.619], ["O", 0.7349, 0.4701, 0.8764], ["O", 0.1349, 0.1208, 0.9835], ["O", 0.2808, 0.2706, 0.9013], ["Hf", 0.0669, 0.2444, 0.8874], ["O", 0.0513, 0.823, 0.8311], ["O", 0.2251, 0.6848, 0.6357], ["O", 0.7346, 0.4736, 0.5539], ["O", 0.2483, 0.2909, 0.4957], ["Hf", 0.4732, 0.3789, 0.6784], ["Hf", 0.4754, 0.9755, 0.8075], ["Hf", 0.1732, 0.4885, 0.749], ["O", 0.8216, 0.5859, 0.7456], ["O", 0.4248, 0.0263, 0.747], ["Ca", 0.6184, 0.6534, 0.5352], ["O", 0.5157, 0.4709, 0.4956], ["Hf", 0.943, 0.7029, 0.78], ["O", 0.5439, 0.3182, 0.7358], ["O", 0.8721, 0.1243, 0.7747], ["O", 0.3642, 0.8746, 0.465], ["O", 0.2309, 0.5125, 0.9541], ["O", 0.9929, 0.5482, 0.4912], ["O", 0.4234, 0.1887, 0.6655], ["O", 0.3092, 0.4451, 0.6965], ["O", 0.7644, 0.7552, 0.907], ["O", 0.2829, 0.9571, 0.6697], ["O", 0.3992, 0.4197, 0.8342], ["Ca", 0.3869, 0.2434, 0.7808], ["O", 0.0052, 0.7302, 0.5693], ["Ca", 0.3425, 0.4306, 0.5388], ["Hf", 0.9675, 0.376, 0.6831], ["O", 0.1978, 0.7183, 0.4953], ["Ca", 0.6587, 0.7401, 0.7323], ["Ca", 0.3943, 0.9376, 0.5576], ["O", 0.1751, 0.5259, 0.5717], ["Ca", 0.9153, 0.4334, 0.8273], ["O", 0.7233, 0.0351, 0.6756], ["Ca", 0.9814, 0.7571, 0.4946], ["Ca", 0.0965, 0.6512, 0.8696], ["Ca", 0.1712, 0.1314, 0.6468], ["Ca", 0.6965, 0.1689, 0.7299], ["O", 0.8892, 0.8789, 0.986], ["O", 0.5309, 0.8341, 0.6802], ["O", 0.7817, 0.9677, 0.8537], ["O", 0.4565, 0.7708, 0.9565], ["Hf", 0.4997, 0.1815, 0.6017], ["O", 0.5136, 0.4782, 0.9079], ["O", 0.7079, 0.213, 0.4813], ["Hf", 0.6859, 0.8741, 0.6359], ["O", 0.0248, 0.7086, 0.9485], ["O", 0.069, 0.568, 0.7992], ["Hf", 0.445, 0.0018, 0.6824], ["Hf", 0.0521, 0.2039, 0.7622], ["Ca", 0.0108, 0.4919, 0.9541], ["Ca", 0.2141, 0.7898, 0.7058], ["O", 0.0601, 0.2617, 0.8249], ["O", 0.5352, 0.9974, 0.5006], ["Ca", 0.7067, 0.5037, 0.6302], ["O", 0.9909, 0.3832, 0.7487], ["O", 0.3496, 0.1031, 0.8362], ["Hf", 0.6734, 0.6023, 0.9152], ["O", 0.3248, 0.0147, 0.9428], ["O", 0.7841, 0.345, 0.6961], ["O", 0.0182, 0.1039, 0.5902], ["O", 0.0009, 0.184, 0.695], ["O", 0.7697, 0.0569, 0.9526], ["Ca", 0.4155, 0.6417, 0.8061], ["Hf", 0.5917, 0.4051, 0.8426], ["Ca", 0.8269, 0.1451, 0.6241], ["O", 0.5308, 0.9974, 0.6143], ["O", 0.1795, 0.9046, 0.5636], ["Ca", 0.7418, 0.0133, 0.5191]]}, "structure_after_r2scan": {"lattice_angstrom": [[10.88, 0.0, 0.0], [0.0, 10.88, 0.0], [0.0, 0.0, 30.608]], "sites_fractional": [["Si", 0.0121, 0.0209, 0.4459], ["Si", 0.2176, 0.2375, 0.4461], ["Si", 0.9643, 0.4826, 0.4443], ["Si", 0.261, 0.7676, 0.4496], ["Si", 0.4739, 0.9737, 0.4506], ["Si", 0.7681, 0.2693, 0.4362], ["Si", 0.5275, 0.5179, 0.443], ["Si", 0.7236, 0.7414, 0.4417], ["Si", 0.1156, 0.3791, 0.4014], ["Si", 0.3719, 0.127, 0.4064], ["Si", 0.1231, 0.875, 0.4024], ["Si", 0.3696, 0.6235, 0.4046], ["Si", 0.624, 0.3779, 0.396], ["Si", 0.8769, 0.1223, 0.3978], ["Si", 0.6136, 0.8807, 0.4], ["Si", 0.8692, 0.6295, 0.399], ["Si", 0.0006, 0.2509, 0.3545], ["Si", 0.2513, 0.0018, 0.3575], ["Si", 0.0007, 0.7512, 0.356], ["Si", 0.248, 0.4996, 0.3573], ["Si", 0.4949, 0.2457, 0.3567], ["Si", 0.7468, 0.9983, 0.3555], ["Si", 0.4951, 0.7464, 0.3564], ["Si", 0.7501, 0.5027, 0.3534], ["Si", 0.125, 0.125, 0.311], ["Si", 0.375, 0.375, 0.311], ["Si", 0.125, 0.625, 0.311], ["Si", 0.375, 0.875, 0.311], ["Si", 0.625, 0.125, 0.311], ["Si", 0.875, 0.375, 0.311], ["Si", 0.625, 0.625, 0.311], ["Si", 0.875, 0.875, 0.311], ["Si", 0.0, 0.0, 0.2666], ["Si", 0.25, 0.25, 0.2666], ["Si", 0.0, 0.5, 0.2666], ["Si", 0.25, 0.75, 0.2666], ["Si", 0.5, 0.0, 0.2666], ["Si", 0.75, 0.25, 0.2666], ["Si", 0.5, 0.5, 0.2666], ["Si", 0.75, 0.75, 0.2666], ["Si", 0.125, 0.375, 0.2222], ["Si", 0.375, 0.125, 0.2222], ["Si", 0.125, 0.875, 0.2222], ["Si", 0.375, 0.625, 0.2222], ["Si", 0.625, 0.375, 0.2222], ["Si", 0.875, 0.125, 0.2222], ["Si", 0.625, 0.875, 0.2222], ["Si", 0.875, 0.625, 0.2222], ["Si", 0.0, 0.25, 0.1777], ["Si", 0.25, 0.0, 0.1777], ["Si", 0.0, 0.75, 0.1777], ["Si", 0.25, 0.5, 0.1777], ["Si", 0.5, 0.25, 0.1777], ["Si", 0.75, 0.0, 0.1777], ["Si", 0.5, 0.75, 0.1777], ["Si", 0.75, 0.5, 0.1777], ["Si", 0.125, 0.125, 0.1333], ["Si", 0.375, 0.375, 0.1333], ["Si", 0.125, 0.625, 0.1333], ["Si", 0.375, 0.875, 0.1333], ["Si", 0.625, 0.125, 0.1333], ["Si", 0.875, 0.375, 0.1333], ["Si", 0.625, 0.625, 0.1333], ["Si", 0.875, 0.875, 0.1333], ["Si", 0.0117, 0.9922, 0.0876], ["Si", 0.2508, 0.2477, 0.0895], ["Si", 0.0012, 0.4991, 0.0882], ["Si", 0.2506, 0.7501, 0.0867], ["Si", 0.5021, 0.9982, 0.0879], ["Si", 0.7549, 0.2474, 0.0886], ["Si", 0.5019, 0.4966, 0.0893], ["Si", 0.7497, 0.7521, 0.0891], ["Si", 0.127, 0.3716, 0.0441], ["Si", 0.374, 0.1219, 0.0449], ["Si", 0.1381, 0.8731, 0.0361], ["Si", 0.3765, 0.6207, 0.0446], ["Si", 0.6264, 0.369, 0.0444], ["Si", 0.8862, 0.1222, 0.0465], ["Si", 0.6287, 0.8767, 0.0423], ["Si", 0.8805, 0.6323, 0.045], ["Si", 0.0293, 0.2204, 0.9998], ["Si", 0.2505, 0.0257, 0.9907], ["Si", 0.9848, 0.7676, 0.9944], ["Si", 0.2743, 0.4744, 0.0007], ["Si", 0.4773, 0.2626, 0.0016], ["Si", 0.7803, 0.9857, 0.0019], ["Si", 0.5178, 0.7296, 0.0019], ["Si", 0.7323, 0.5225, 0.0063], ["O", 0.3225, 0.1274, 0.5819], ["O", 0.6811, 0.1794, 0.5668], ["Ca", 0.964, 0.6948, 0.6594], ["Hf", 0.7861, 0.1435, 0.8225], ["O", 0.2001, 0.3098, 0.7691], ["O", 0.0123, 0.9098, 0.6465], ["Ca", 0.1619, 0.131, 0.5374], ["O", 0.5927, 0.5372, 0.7905], ["O", 0.629, 0.6273, 0.9867], ["O", 0.5159, 0.1997, 0.9559], ["O", 0.5573, 0.7054, 0.8696], ["O", 0.5895, 0.3223, 0.6312], ["Ca", 0.4465, 0.6796, 0.6328], ["Hf", 0.2109, 0.4888, 0.6384], ["O", 0.8066, 0.8284, 0.7733], ["O", 0.3301, 0.8582, 0.8326], ["O", 0.1334, 0.048, 0.7728], ["O", 0.6344, 0.7099, 0.6025], ["Hf", 0.2031, 0.7154, 0.5665], ["O", 0.8497, 0.1881, 0.8857], ["Hf", 0.3404, 0.4616, 0.8967], ["Hf", 0.1731, 0.9723, 0.8284], ["O", 0.287, 0.6284, 0.7484], ["O", 0.3037, 0.6454, 0.8797], ["Hf", 0.4177, 0.1408, 0.8981], ["O", 0.5624, 0.2435, 0.8717], ["Ca", 0.7127, 0.2556, 0.9334], ["O", 0.3864, 0.7253, 0.5612], ["O", 0.1012, 0.3417, 0.6322], ["O", 0.801, 0.9407, 0.5857], ["Hf", 0.6919, 0.4506, 0.7427], ["O", 0.0866, 0.0617, 0.8772], ["Ca", 0.8803, 0.9594, 0.9101], ["Hf", 0.7287, 0.7978, 0.836], ["O", 0.9536, 0.9724, 0.4917], ["O", 0.1202, 0.1219, 0.4597], ["O", 0.0259, 0.7817, 0.724], ["O", 0.7861, 0.7864, 0.6752], ["O", 0.7631, 0.7857, 0.4907], ["Hf", 0.6414, 0.326, 0.5292], ["O", 0.7814, 0.4803, 0.958], ["O", 0.5018, 0.9672, 0.8793], ["Hf", 0.9927, 0.9228, 0.5859], ["O", 0.5688, 0.8198, 0.7955], ["O", 0.7269, 0.3313, 0.7997], ["O", 0.9001, 0.5023, 0.6332], ["O", 0.6184, 0.1018, 0.7996], ["Ca", 0.9595, 0.5086, 0.5624], ["Hf", 0.4188, 0.8029, 0.8925], ["O", 0.865, 0.6711, 0.8358], ["O", 0.9798, 0.2758, 0.9536], ["O", 0.5844, 0.5309, 0.6923], ["O", 0.0397, 0.431, 0.8831], ["O", 0.8659, 0.3712, 0.4555], ["O", 0.4766, 0.2968, 0.5497], ["O", 0.3819, 0.3738, 0.9895], ["O", 0.0863, 0.534, 0.6895], ["O", 0.6218, 0.6337, 0.4538], ["Ca", 0.8987, 0.9492, 0.7128], ["O", 0.391, 0.4762, 0.621], ["O", 0.7341, 0.4844, 0.8734], ["O", 0.1325, 0.1196, 0.9844], ["O", 0.2926, 0.2786, 0.9005], ["Hf", 0.0289, 0.2421, 0.8847], ["O", 0.0667, 0.8251, 0.8229], ["O", 0.2219, 0.6858, 0.6343], ["O", 0.7286, 0.4715, 0.5524], ["O", 0.2458, 0.2912, 0.4939], ["Hf", 0.468, 0.3778, 0.6779], ["Hf", 0.4834, 0.9795, 0.8077], ["Hf", 0.1701, 0.4855, 0.7478], ["O", 0.8225, 0.5795, 0.7481], ["O", 0.4419, 0.0308, 0.7452], ["Ca", 0.6194, 0.6539, 0.5334], ["O", 0.514, 0.4666, 0.4929], ["Hf", 0.9538, 0.715, 0.7781], ["O", 0.5379, 0.3196, 0.7358], ["O", 0.8619, 0.1133, 0.7641], ["O", 0.3618, 0.875, 0.4638], ["O", 0.2232, 0.5086, 0.9525], ["O", 0.9916, 0.5462, 0.4904], ["O", 0.4213, 0.186, 0.664], ["O", 0.2931, 0.4166, 0.6952], ["O", 0.76, 0.7636, 0.9049], ["O", 0.2772, 0.9584, 0.6712], ["O", 0.4002, 0.4328, 0.8337], ["Ca", 0.3836, 0.2488, 0.7832], ["O", 0.0011, 0.7305, 0.5678], ["Ca", 0.3367, 0.4345, 0.5358], ["Hf", 0.9635, 0.3787, 0.6801], ["O", 0.195, 0.7183, 0.4938], ["Ca", 0.6579, 0.7356, 0.7309], ["Ca", 0.3919, 0.9375, 0.5545], ["O", 0.173, 0.5274, 0.5705], ["Ca", 0.9048, 0.4554, 0.821], ["O", 0.7178, 0.0338, 0.672], ["Ca", 0.9783, 0.7546, 0.4927], ["Ca", 0.0868, 0.6586, 0.8685], ["Ca", 0.1641, 0.1291, 0.6442], ["Ca", 0.678, 0.1635, 0.7279], ["O", 0.8845, 0.8809, 0.985], ["O", 0.527, 0.8321, 0.6782], ["O", 0.7887, 0.9678, 0.8465], ["O", 0.4624, 0.7684, 0.955], ["Hf", 0.4961, 0.1807, 0.6006], ["O", 0.5157, 0.4851, 0.9091], ["O", 0.7037, 0.2135, 0.48], ["Hf", 0.6806, 0.8726, 0.6337], ["O", 0.0204, 0.7043, 0.9485], ["O", 0.0723, 0.5719, 0.7966], ["Hf", 0.4417, 0.0005, 0.6808], ["Hf", 0.0406, 0.2059, 0.7601], ["Ca", 0.0043, 0.4893, 0.9513], ["Ca", 0.217, 0.7851, 0.7047], ["O", 0.9798, 0.2481, 0.8218], ["O", 0.5334, 0.9982, 0.4982], ["Ca", 0.7002, 0.5037, 0.6285], ["O", 0.991, 0.386, 0.7452], ["O", 0.3451, 0.1002, 0.8347], ["Hf", 0.6708, 0.6089, 0.9151], ["O", 0.3181, 0.01, 0.9434], ["O", 0.782, 0.342, 0.6947], ["O", 0.0099, 0.1074, 0.5855], ["O", 0.0071, 0.189, 0.693], ["O", 0.7482, 0.0576, 0.9578], ["Ca", 0.4121, 0.6448, 0.8051], ["Hf", 0.5913, 0.4116, 0.842], ["Ca", 0.8188, 0.1464, 0.6216], ["O", 0.5248, 0.994, 0.6121], ["O", 0.1754, 0.9062, 0.5614], ["Ca", 0.738, 0.015, 0.5167]]}, "definitions": "The barrier for holes is the channel's valence edge less the insulator's, and that for electrons is the insulator's conduction edge less the channel's. By our own rule, the glass's valence edge passes over one filled level for every 20 anions, which in oxides usually puts it 0.2 to 0.7 eV under the highest, and with nitrogen can put it further. Its conduction edge passes over up to as many empty levels that are spread over fewer than ten atoms.", "run_times": ["r²SCAN and HSE06 on the channel's crystal in our DFT code (8 atoms): 26 s on 16 vCPUs (Intel Xeon).", "melt, quench and vibrations of the glass with PET-MAD, 6 runs (105 atoms): 2,150 to 2,675 s each on 4 vCPUs (AMD EPYC).", "r²SCAN relaxation of the glass in our DFT code, 6 runs (105 atoms): 153 to 1,442 s each on 16 vCPUs (AMD EPYC, Intel Xeon).", "levels of the glass in our DFT code, once with HSE06 and twice with dielectric-dependent PBE0, 6 runs (105 atoms): 426 to 1,017 s each on 16 vCPUs (AMD EPYC, Intel Xeon).", "melt and quench of the insulator on the channel with PET-MAD, 10 runs (219 atoms): 526 to 1,757 s each on 16 vCPUs (AMD EPYC, Intel Xeon).", "r²SCAN relaxation of the stack in our DFT code, 10 runs (219 atoms): 156 to 546 s each on 16 vCPUs (AMD EPYC, Intel Xeon)."]}